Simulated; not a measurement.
{"formula": "LaRu4Sb12", "space_group": "Im-3", "property": "dilute substitutional solute", "of": {"solute": "Te"}, "method": {"name": "r²SCAN supercell, relaxed in a fixed cell and corrected for its strain", "program": "dft", "known_error": "In pure non-magnetic metals, plain r²SCAN missed 22 measured heats of solution by 0.13 eV on average and up to 0.5, 32 changes of volume by 0.6 Å³ and up to 3.8, with transition metals' the worst, and 18 bindings with a vacancy by 0.07 eV and up to 0.2, and all three heats at saturation were 0.3 to 0.7 eV too high; no compound was checked."}, "notes": ["One atom of Te took the place of one of Sb or La or Ru in a supercell of 51 atoms that repeats every 9.3 Å, and the atoms were relaxed in the fixed cell. Each of three unlike sites was calculated.", "The values leave out spin–orbit coupling."], "caution": "Some of these results are doubtful; see the notes after them.", "values": {"replaces": "Sb", "heat_of_solution_from_its_element_eV": -0.75, "chemical_potential_of_the_replaced_atom_for_that_heat_from_its_element_eV": -0.18, "heat_of_solution_at_saturation_eV": 0.27, "change_of_volume_Å3_per_solute_atom": 1.3}, "structure": {"cell": {"a": 9.337}, "sites": [["La", "2a", 0, 0, 0], ["Ru", "8c", 0.25, 0.25, 0.25], ["Sb", "24g", 0, 0.1582, 0.3413]], "relaxed_in": "r²SCAN", "starting_structure": "a calculated one from the Materials Project"}, "ground_state": {"method": "r²SCAN", "program": "dft", "energy_above_hull_meV_per_atom": 0, "magnetic_order": "none"}, "notes_on_the_results": {"notes": ["Its heat of solution on Sb is −0.75 eV, counted from trigonal Te (space group P3_121), so dissolving it gives off heat. That is for the growth of the host that favours the solute most, with a chemical potential, counted from the element at 0 K, of −0.18 eV for Sb, in equilibrium with solid RuSb₂ from the Materials Project and solid LaSb from the Materials Project. The heat would be 1.62 eV on La and 1.70 eV on Ru, in the growth that favours each. So those differences needn't be site preferences. The Te prefers the site of Sb to that of Ru by 2.94 eV where the host is grown poorest in Sb, the site of Sb to that of La by 2.19 eV where it is poorest in La, and the site of Sb to that of Ru by 2.27 eV where it is poorest in Ru. At saturation the heat on Sb is 0.27 eV, with chemical potentials, counted from the elements at 0 K, of −0.84 eV for Te and 0.00 eV for Sb, in equilibrium with elemental Sb, solid RuSb₂ from the Materials Project and solid LaSbTe from the Materials Project. The higher the heat at saturation, the less dissolves.", "With the Te on Sb, relaxing moves the nearest atoms: 2 Ru by 0.02 Å inwards; 2 Sb by 0.08 Å outwards. The Te ends 0.05 Å off the site, and as nearest neighbours has 2 Ru at 2.62 Å and 2 Sb at 2.98 to 3.07 Å. By the cell's stress and the host's bulk modulus, each atom of Te would swell the crystal by 1.3 Å³, or 5% of a mean atom's volume. This state has no moments, and no run started with one on the solute.", "On La the Te would change the volume by +13.3 Å³, and has 12 Sb at 3.09 to 3.53 Å and 8 Ru at 4.09 Å.", "With the Te on Ru, a check fails. It seems to shift the Fermi level of so small a supercell, which can make its energy far too high. That bears only on a much dearer site's figure.", "No site between the atoms was calculated. Each cell was relaxed again after the Te had been pushed 0.3 Å off its place, so that no symmetry could hold it. That gained no more than 0.02 eV. A lower form may still have been missed. Zero-point motion and the entropy of vibrations are left out.", "The remaining notes are on the crystal's structure and ground state.", "The ground state's Fermi level lies about 0.7 eV below a gap of about 0.4 eV, with 1 hole between them for every 17 atoms."]}, "run_times": {"this_property": ["Choice of a supercell: 2 s on 16 vCPUs (Intel Xeon).", "r²SCAN single point, 9 runs: from 22 s (17 atoms, 432 k-points) to 3.0 min (51 atoms, 144 k-points) on 16 vCPUs (AMD EPYC), summing to 10 min.", "r²SCAN relaxation in a fixed cell, 9 runs (51 atoms, 15 k-points): from 21 s (4 steps) to 99 s (8 steps) on 16 vCPUs (AMD EPYC), summing to 8.2 min.", "Together these used 4.9 vCPU-hours.", "Its runs, timed or not, include those on the perfect crystal, but not any shared ones behind its elements' energies and its competing phases."]}}